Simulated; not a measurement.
{"series": "the reactions of one N vacancy (at N225, a vacancy of N) in a stack of Al₀.₂₅Ga₀.₇₅N on GaN(0001), by the reagent", "what_changes": "the reagent", "about": "These values are gathered from the members' own records, and the series may have further members that aren't given here. A pair of members is compared in the methods that have both. The methods disagree on it if two put it in opposite orders, each by more than any stated margin, and it's otherwise too close to tell if one is within that margin. Signs are counted likewise. A percentage is null where the mean size is within the margin. Agreement between methods doesn't show that they're right.", "quantities": [{"quantity": "the barrier from the start, in eV", "methods_and_checks": ["Plane-wave PAW DFT, with waves that fade out about a cutoff of 510 eV and end at 561, the one k-point (¼, ¼, ¼) and 0.01 eV of Gaussian smearing. A learned potential proposed each route, and r²SCAN and HSE06 each relaxed its ends and its elastic band, unless a member's note says otherwise. The other hybrids are single points on HSE06's path, and the other functionals on r²SCAN's. Each member has its own lowest route, so the partner atoms can differ, as well as what the series changes. A route has a start and an end. Each is this route's own local minimum, with the reactants or the products side by side, and their lowest form can lie well under it. Against 10 measured activation energies of H₂'s reaction with dangling bonds and of the H's loss, with zero-point terms, HSE06 was 0.35 eV off on average (16% of their size). That missed our marks, but beat predicting no change between like cases. The others' mean misses were: HISS 0.36 eV (17%), r²SCAN 0.39 eV (18%). At the Si and Ge of a channel, its barriers counted from H₂ in the gas were on average 0.33 eV too low (21%), and its energies to free an H atom 0.48 eV too high (18%). Some of the measured barriers count from H₂ dissolved in the oxide, which could move that first error by 0.1 eV (6%) either way. Those are all in Si, SiGe, SiC or SiO₂, and no other material's, passivant's or step's energy was checked."], "members": [{"member": "H that leaves", "note": "The step is H in the N vacancy → the vacancy + H on a nearby anion, in a cell of charge +2.", "HSE06": 2.24, "HISS": 2.52, "r²SCAN": 2.16}, {"member": "H₂", "note": "The step is the N vacancy + H₂ → 2 H on its cations, in a cell of charge +1. In HSE06 and r²SCAN the start's H₂ is stretched, so it is bound to the site and not free.", "HSE06": 0.19, "HISS": 0.2, "r²SCAN": 0.14}], "agreement": {"margin": 0.05, "all methods": {"on_each_member's_sign": {"agree": 2, "disagree": 0}, "on_each_pair's_order": {"agree": 1, "disagree": 0}}, "HISS against HSE06": {"on_each_member's_sign": {"agree": 2, "disagree": 0}, "on_each_pair's_order": {"agree": 1, "disagree": 0}, "mean_difference": 0.145, "mean_absolute_difference_as_percent_of_the_mean_size": 11.9, "mean_absolute_difference_in_changes_between_members_as_percent_of_their_mean_size": 13.2}, "r²SCAN against HSE06": {"on_each_member's_sign": {"agree": 2, "disagree": 0}, "on_each_pair's_order": {"agree": 1, "disagree": 0}, "mean_difference": -0.065, "mean_absolute_difference_as_percent_of_the_mean_size": 5.3, "mean_absolute_difference_in_changes_between_members_as_percent_of_their_mean_size": 1.5}}}, {"quantity": "the reverse barrier, in eV", "methods_and_checks": ["Plane-wave PAW DFT, with waves that fade out about a cutoff of 510 eV and end at 561, the one k-point (¼, ¼, ¼) and 0.01 eV of Gaussian smearing. A learned potential proposed each route, and r²SCAN and HSE06 each relaxed its ends and its elastic band, unless a member's note says otherwise. The other hybrids are single points on HSE06's path, and the other functionals on r²SCAN's. Each member has its own lowest route, so the partner atoms can differ, as well as what the series changes. A route has a start and an end. Each is this route's own local minimum, with the reactants or the products side by side, and their lowest form can lie well under it. Against 10 measured activation energies of H₂'s reaction with dangling bonds and of the H's loss, with zero-point terms, HSE06 was 0.35 eV off on average (16% of their size). That missed our marks, but beat predicting no change between like cases. The others' mean misses were: HISS 0.36 eV (17%), r²SCAN 0.39 eV (18%). At the Si and Ge of a channel, its barriers counted from H₂ in the gas were on average 0.33 eV too low (21%), and its energies to free an H atom 0.48 eV too high (18%). Some of the measured barriers count from H₂ dissolved in the oxide, which could move that first error by 0.1 eV (6%) either way. Those are all in Si, SiGe, SiC or SiO₂, and no other material's, passivant's or step's energy was checked."], "members": [{"member": "H that leaves", "note": "The step is H in the N vacancy → the vacancy + H on a nearby anion, in a cell of charge +2.", "HSE06": 0.85, "HISS": 0.98, "r²SCAN": 0.72}, {"member": "H₂", "note": "The step is the N vacancy + H₂ → 2 H on its cations, in a cell of charge +1. In HSE06 and r²SCAN the start's H₂ is stretched, so it is bound to the site and not free.", "HSE06": 1.84, "HISS": 2.08, "r²SCAN": 1.85}], "agreement": {"margin": 0.05, "all methods": {"on_each_member's_sign": {"agree": 2, "disagree": 0}, "on_each_pair's_order": {"agree": 1, "disagree": 0}}, "HISS against HSE06": {"on_each_member's_sign": {"agree": 2, "disagree": 0}, "on_each_pair's_order": {"agree": 1, "disagree": 0}, "mean_difference": 0.185, "mean_absolute_difference_as_percent_of_the_mean_size": 13.8, "mean_absolute_difference_in_changes_between_members_as_percent_of_their_mean_size": 11.1}, "r²SCAN against HSE06": {"on_each_member's_sign": {"agree": 2, "disagree": 0}, "on_each_pair's_order": {"agree": 1, "disagree": 0}, "mean_difference": -0.06, "mean_absolute_difference_as_percent_of_the_mean_size": 5.2, "mean_absolute_difference_in_changes_between_members_as_percent_of_their_mean_size": 14.1}}}, {"quantity": "the reaction energy, in eV", "methods_and_checks": ["Plane-wave PAW DFT, with waves that fade out about a cutoff of 510 eV and end at 561, the one k-point (¼, ¼, ¼) and 0.01 eV of Gaussian smearing. A learned potential proposed each route, and r²SCAN and HSE06 each relaxed its ends and its elastic band, unless a member's note says otherwise. The other hybrids are single points on HSE06's path, and the other functionals on r²SCAN's. Each member has its own lowest route, so the partner atoms can differ, as well as what the series changes. A route has a start and an end. Each is this route's own local minimum, with the reactants or the products side by side, and their lowest form can lie well under it. Against 10 measured activation energies of H₂'s reaction with dangling bonds and of the H's loss, with zero-point terms, HSE06 was 0.35 eV off on average (16% of their size). That missed our marks, but beat predicting no change between like cases. The others' mean misses were: HISS 0.36 eV (17%), r²SCAN 0.39 eV (18%). At the Si and Ge of a channel, its barriers counted from H₂ in the gas were on average 0.33 eV too low (21%), and its energies to free an H atom 0.48 eV too high (18%). Some of the measured barriers count from H₂ dissolved in the oxide, which could move that first error by 0.1 eV (6%) either way. Those are all in Si, SiGe, SiC or SiO₂, and no other material's, passivant's or step's energy was checked."], "members": [{"member": "H that leaves", "note": "The step is H in the N vacancy → the vacancy + H on a nearby anion, in a cell of charge +2.", "HSE06": 1.39, "HISS": 1.54, "r²SCAN": 1.44}, {"member": "H₂", "note": "The step is the N vacancy + H₂ → 2 H on its cations, in a cell of charge +1. In HSE06 and r²SCAN the start's H₂ is stretched, so it is bound to the site and not free.", "HSE06": -1.66, "HISS": -1.88, "r²SCAN": -1.71}], "agreement": {"margin": 0.05, "all methods": {"on_each_member's_sign": {"agree": 2, "disagree": 0}, "on_each_pair's_order": {"agree": 1, "disagree": 0}}, "HISS against HSE06": {"on_each_member's_sign": {"agree": 2, "disagree": 0}, "on_each_pair's_order": {"agree": 1, "disagree": 0}, "mean_difference": -0.035, "mean_absolute_difference_as_percent_of_the_mean_size": 12.1, "mean_absolute_difference_in_changes_between_members_as_percent_of_their_mean_size": 12.1}, "r²SCAN against HSE06": {"on_each_member's_sign": {"agree": 2, "disagree": 0}, "on_each_pair's_order": {"agree": 1, "disagree": 0}, "mean_difference": 0.0, "mean_absolute_difference_as_percent_of_the_mean_size": 3.3, "mean_absolute_difference_in_changes_between_members_as_percent_of_their_mean_size": 3.3}}}]}